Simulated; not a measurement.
{"formula": "Ag3Fe2Br8", "space_group": "C2/m", "property": "band gap", "method": {"name": "HSE06, without phonons or spin–orbit coupling", "program": "dft", "known_error": "In our tests on 44 magnetic insulators of 3d metals, HSE06 missed the measured gap, mostly an edge of absorption, by 0.7 eV on average, and was usually too wide."}, "notes": ["Whether the gap is direct is judged in the zone of the magnetic cell, which is twice as large as the crystal's primitive cell and folds its bands.", "HSE06 can hold up moments and open a false gap in a compound that is really a metal, as many with one d electron or a mixed valence are.", "The remaining notes are on the crystal's structure and ground state.", "r²SCAN+U+rVV10 can choose the wrong magnetic order, or give one to a crystal that really has none."], "caution": "Some of these results are doubtful; see the notes after them.", "structure": {"cell": {"a": 13.39, "b": 8.034, "c": 6.896, "beta": 107.93}, "sites": [["Ag", "2a", 0, 0, 0], ["Ag", "4h", 0, 0.2789, 0.5], ["Fe", "4i", 0.3145, 0, 0.8709], ["Br", "4i", 0.1226, 0, 0.7326], ["Br", "4i", 0.3577, 0, 0.2376], ["Br", "8j", 0.1233, 0.2522, 0.2566]], "relaxed_in": "r²SCAN+U+rVV10 (U = 2.5 eV on Fe)", "starting_structure": "a calculated one from the Alexandria database"}, "values": {"band_gap_eV": 0.8, "gap_type": "indirect", "least_direct_gap_eV": 1.31, "sizes_of_the_largest_moments_within_atomic_spheres_μB": {"Fe": 3.94, "Br": 0.13}}, "ground_state": {"method": "r²SCAN+U+rVV10", "program": "dft", "energy_above_hull_meV_per_atom": 58, "band_gap_eV": 0.06, "magnetic_order": "antiferromagnetic"}, "notes_on_the_results": {"notes": ["HSE06's run for the gap ends with other moments than the ground state's: the net moment per formula unit goes from 0.00 to 1.00 μB."]}, "run_times": {"this_property": ["HSE06 single point with band energies, 4 runs (26 atoms, 12 k-points, spin-polarised): from 2.4 min to 4.9 min (both of those: bands at 7 k-points) on 32 vCPUs (Intel Xeon), summing to 14 min.", "PBEsol+U single point, 2 runs (26 atoms, 9 k-points, spin-polarised): 25 to 54 s each on 4 vCPUs (Intel Xeon).", "PBEsol+U search for the lowest filling of the orbitals (26 atoms, 9 k-points, spin-polarised, light settings): 3.8 min on 4 vCPUs (Intel Xeon).", "Together these used 7.6 vCPU-hours."]}}